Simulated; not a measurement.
{"formula": "AgFe2F8", "space_group": "C2/m", "property": "Bader charges", "method": {"name": "r²SCAN+U (U = 2.5 eV on Fe), with Bader's analysis of the density", "program": "our DFT code", "known_error": "In our tests on over 100 crystals, our DFT code's and VASP's mean charges of an element differed by 0.01 e in the median, and by about 0.3 e at most, in perchlorates, where our DFT code's match a calculation with all the electrons."}, "notes": ["Sites are numbered by element in the order of the structure's list, and are given only where an element's atoms differ by 0.05 e or more.", "A Bader charge is not an oxidation state: in a salt it's usually smaller, and in an alloy it also counts how the atoms share the space.", "Our own script averages the atoms' charges, and gives any maximum of the density on a bond between two like atoms of a non-metal or metalloid to those atoms.", "The remaining notes are on the crystal's structure and ground state.", "r²SCAN+U can choose the wrong magnetic order, or give one to a crystal that really has none."], "caution": "The crystal's structure or ground state is in some doubt; see the notes after the results.", "structure": {"cell": {"a": 8.207, "b": 6.309, "c": 5.372, "beta": 100.27}, "sites": [["Ag", "2a", 0, 0, 0], ["Fe", "4i", 0.3167, 0, 0.5523], ["F", "4i", 0.2007, 0, 0.828], ["F", "4i", 0.4412, 0, 0.2775], ["F", "8j", 0.1423, 0.192, 0.3433]], "relaxed_in": "r²SCAN+U (U = 2.5 eV on Fe)", "starting_structure": "a calculated one from the Alexandria database"}, "values": {"mean_charges_e": {"Ag": 1.35, "Fe": 2.15, "F": -0.71}, "charges_of_unlike_sites_e": {"F1": -0.66, "F2": -0.72, "F3": -0.72}, "mean_basin_volumes_Å3": {"Ag": 16.2, "Fe": 7.2, "F": 13.3}}, "ground_state": {"method": "r²SCAN+U", "program": "our DFT code", "energy_above_hull_meV_per_atom": 82, "magnetic_order": "antiferromagnetic"}, "notes_on_the_results": {"notes": ["The remaining notes are on the crystal's structure and ground state.", "The crystal has moments on Ag, which has no U, and in our tests on such compounds the gap in r²SCAN+U was typically a third of HSE06's."]}, "run_times": {"this_property": ["Our DFT code, r²SCAN+U single point with Bader charges (22 atoms, 147 k-points, spin-polarised): 45 s on 16 vCPUs (AMD EPYC)."]}}